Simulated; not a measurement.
{"formula": "Rb3(O2)2F", "space_group": "Immm", "property": "relaxed structure and formation energy", "method": {"name": "r²SCAN", "program": "dft", "known_error": "On oxides and halides in our tests, it missed measured formation enthalpies by 0.07 eV per atom and volumes by 1% on average. Its competing phases and elements may have used any of our builds. Put on one zero, their energies agreed within 0.13 meV per atom in nine of ten, but about one magnetic run in fifty ended in another state."}, "notes": ["DFT took every step of the relaxation. No distortion of lower symmetry was looked for, except any that an order of spins or orbitals brings, so the crystal may be unstable against one.", "The hull is built from a list of measured and predicted phases of these elements, in the same method. Most of those were relaxed by a learned potential and then loosely by DFT, which in a few left the potential's cell as it was.", "A label such as Rb1 counts that element's sites, in the structure's order.", "The formation energy is relative to bcc Rb, O₂ molecules and F₂ molecules.", "Where the moments lie on non-metals, the gap in r²SCAN can be far narrower than a hybrid functional's.", "r²SCAN can choose the wrong magnetic order, or give one to a crystal that really has none."], "caution": "Some of these results are doubtful; see the notes after them.", "values": {"formation_energy_eV_per_atom": -1.392, "energy_above_hull_meV_per_atom": 27, "cohesive_energy_eV_per_atom": 3.2, "band_gap_eV": 0.38, "gap_is_direct": false, "least_direct_gap_eV": 0.49, "density_g_per_cm3": 3.4, "volume_Å3_per_atom": 20.73, "magnetic_order": "ferromagnetic", "kind_of_order_is_decided_in_this_method": false, "net_moment_μB_per_formula_unit": 2.0, "dimensions_of_bonding": 3, "is_polar": false, "nearest_neighbours_Å": {"O–O": 1.33, "Rb–O": 2.73, "Rb–F": 2.87}, "neighbours": {"Rb1": "2 O at 2.73 Å and 4 F at 2.87 Å [RbO₂F₄ octahedron, angles 86 to 94°]", "Rb2": "9 O (1 at 2.82, 4 at 2.91 and 4 at 3.01 Å) and 1 F at 3.18 Å", "O1": "1 O at 1.33 Å and 5 Rb (1 at 2.73 and 4 at 2.91 Å)", "O2": "1 O at 1.33 Å and 5 Rb (1 at 2.82 and 4 at 3.01 Å)", "F": "6 Rb (4 at 2.87 and 2 at 3.18 Å)"}, "shortest_distances_of_other_pairs_Å": {"Rb–Rb": 3.93}, "lowest_mixture_of_other_formulas": [{"formula": "RbO2", "space_group": "Immm", "share_of_atoms": 0.75, "formation_energy_eV_per_atom": -0.936, "structure_is_by_analogy": true}, {"formula": "RbF", "space_group": "Fm-3m", "share_of_atoms": 0.25, "formation_energy_eV_per_atom": -2.87, "structure_is_from": "the Materials Project"}], "energy_above_that_mixture_meV_per_atom": 27}, "structure": {"cell": {"a": 3.931, "b": 4.195, "c": 20.115}, "sites": [["Rb", "2a", 0, 0, 0], ["Rb", "4i", 0, 0, 0.3419], ["O", "4i", 0, 0, 0.1355], ["O", "4i", 0, 0, 0.2017], ["F", "2c", 0.5, 0.5, 0]], "relaxed_in": "r²SCAN", "before_relaxation": {"source": "a calculated one from the Alexandria database", "space_group": "C2/m", "cell": {"a": 20.536, "b": 4.156, "c": 4.109, "beta": 100.31}, "sites": [["Rb", "2a", 0, 0, 0], ["Rb", "4i", 0.3416, 0, 0.347], ["O", "4i", 0.1375, 0, 0.1329], ["O", "4i", 0.2045, 0, 0.1955], ["F", "2d", 0, 0.5, 0.5]]}}, "notes_on_the_results": {"notes": ["The crystal's relaxation began in space group C2/m with 8 atoms in the primitive cell, and ended within 0.03 Å of the higher symmetry of space group Immm.", "No other structure of this formula was found to lie lower.", "The magnetic order is undecided, since the lowest states are too close to rank with confidence.", "The band gap is indirect, from Γ to the zone-boundary point k = (0.5, 0.5, 0). Both edges of the gap belong to the minority spin. The least direct gap within one spin lies at a point near k = (0.29, 0, 0). Here k is in the reciprocal axes of the conventional cell."]}, "run_times": {"relaxation_and_ground_state": ["The learned potential PET-MAD, first guess at the structure, which DFT may not use (8 atoms): 13 s on 4 vCPUs (Intel Xeon).", "r²SCAN single point, 32 runs: from 5 s (8 atoms, 80 k-points, light settings) to 46 s (16 atoms, 50 k-points, spin-polarised, light settings) on 4 vCPUs, summing to 7.4 min.", "r²SCAN relaxation, 11 runs (spin-polarised): from 16 s (16 atoms, 60 k-points, 5 steps) to 72 s (16 atoms, 120 k-points, 2 steps) on 4 vCPUs, summing to 6.2 min.", "r²SCAN single point with band energies, 3 runs (8 atoms, 240 k-points, spin-polarised): from 14 s (bands at 44 k-points) to 51 s (bands at 219 k-points) on 4 vCPUs, summing to 81 s.", "Together these used 61 vCPU-minutes."]}}